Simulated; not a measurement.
{"formula": "GaAs", "space_group": "P6_3mc", "property": "point defect", "of": {"defect": "Sn on Ga's site"}, "method": {"name": "DD-RSH-CAM supercell at one k-point, with the atoms held where r²SCAN left them after a search in PBEsol, and corrected for its size", "program": "VASP 6.6.1, with our DFT code for the band gap and the permittivities, and pydefect 0.10.1 for the correction", "known_error": "Seventeen donors' levels were 0.19 eV from measured ones on average, but the six deeper than 0.1 eV were 0.4 off and the worst 1.7."}, "notes": ["Charges from +1 to −3 were calculated, in a supercell of 48 atoms whose images lie 10.4 Å apart. There, at one mean-value k-point, away from Γ, VASP relaxed 20 defect structures with PBEsol, and then, with r²SCAN, the best at each charge that the defect held. A relaxation stops, often at its first step in the second functional, once it is predicted to gain under 4 meV more in the first or 8 meV in the second, and that gain is counted. One that runs out of steps may have up to 50 meV left. The size correction (after Kumagai and Oba) uses a static permittivity of 12.7 to 13.4 by axis.", "Only the nearest neighbours are listed, so longer bonds may be left out.", "A shallow level's depth isn't the hybrid's own, since the model takes its mass and permittivity from the study in r²SCAN."], "values": {"host_band_gap_eV": 1.52, "stable_charges": [1, 0], "transition_levels": [{"charges": "+1/0", "above_valence_band_eV": 1.52, "below_conduction_band_eV": 0.0, "kind": "shallow donor"}]}, "measured": ["Measured on GaAs (F-43m): defect level below the conduction band 0.006 eV (for Sn, simple donor).", "Measured on GaAs (F-43m): defect level below the conduction band 5.8 meV (for Sn, donor, Ga site).", "Measured on GaAs (F-43m): defect level below the conduction band 0.006 eV (for Sn, shallow donor).", "Measured on GaAs (F-43m): defect level below the conduction band 0.00582 eV (for Sn, donor)."], "structure": {"cell": {"a": 3.994, "c": 6.587}, "sites": [["Ga", "2b", "1/3", "2/3", 0], ["As", "2b", "1/3", "2/3", 0.3739]], "relaxed_in": "r²SCAN", "starting_structure": "a calculated one from the Open Quantum Materials Database"}, "ground_state": {"method": "r²SCAN", "program": "our DFT code", "energy_above_hull_meV_per_atom": 11, "magnetic_order": "none"}, "notes_on_the_results": {"notes": ["VASP then ran DD-RSH-CAM on three of the defect's structures and on the perfect cell, with the atoms held. Those are the states that were stable in r²SCAN or might become so, and the hybrid hasn't tested any other charge. The valence-band top is the perfect cell's highest level, moved by r²SCAN's step from its k-point to the true top, and the gap of 1.5 eV is DD-RSH-CAM's by our DFT code. DD-RSH-CAM's share of exact exchange falls from 100% at short range to 9% at long range, which is the inverse of the crystal's electronic permittivity, and is half way between at 0.4 Å.", "As the Fermi level rises through the gap, the defect's charge goes from +1 to 0. (+1/0) is shallow: no deeper state of its electron was found, and a hydrogen-like model with a calculated band mass of 0.091 free-electron masses binds it by under 0.01 eV. No negative state was found to be stable in the gap (though the crossing (+1/−1) lies only 0.12 eV inside the conduction band).", "Counting from the valence-band top, the study from r²SCAN's energies, in HSE06's gap of 1.3 eV, has (+1/0) shallow, under 0.01 eV from the conduction-band bottom by a hydrogen-like model.", "At a charge of +1, it has 4 As at 2.59 Å, where Ga had 4 As at 2.45 Å.", "The remaining notes are on the crystal's structure and ground state.", "The crystal lies 11 meV per atom above another structure of this formula, a measured one (COD 9008845) in space group F-43m.", "At its size, the gap in r²SCAN is typically 20 to 40% too narrow, by our tests, and can be under half the real one."]}, "run_times": {"this_property": ["Our DFT code, r²SCAN DFPT permittivity and Born charges with their ground state (4 atoms, 320 k-points, 1,152-point k-mesh for the density and further k-points of its own for the field's response): 5 s on one H100 GPU.", "Our DFT code, RPA@r²SCAN dielectric matrix at one q-point with its ground state (4 atoms, 2×2×2 k-mesh, 817 empty bands, 150 eV screening cutoff): 11 s on 4 vCPUs (AMD EPYC).", "Our DFT code, DD-RSH-CAM single point (4 atoms, 196 k-points): 19 s on 16 vCPUs (AMD EPYC).", "Our DFT code, DD-RSH-CAM's screened stand-in single point with band energies (4 atoms, 196 k-points, bands at 1 k-point): 30 s on 16 vCPUs (AMD EPYC).", "Our DFT code, r²SCAN single point (4 atoms, 144 k-points): 5 s on 4 vCPUs (AMD EPYC).", "Our DFT code, HSE06 single point with band energies (4 atoms, 196 k-points, bands at 1 k-point): 20 s on 16 vCPUs (AMD EPYC).", "Our DFT code, r²SCAN single point with band energies (4 atoms, 320 k-points, bands at 4 k-points): 7 s on 4 vCPUs (AMD EPYC).", "Our DFT code, r²SCAN DFPT Γ-point phonons, permittivity and Born charges with their ground state (4 atoms, 320 k-points, 1,152-point k-mesh for the density and further k-points of its own for the field's response): 88 s on 4 vCPUs (AMD EPYC).", "pydefect, finite-size charge corrections, 23 runs: 2 to 4 s each on 4 vCPUs, summing to 57 s.", "Its runs, timed or not, include those on the perfect crystal, and the semilocal search for the defect's structures."]}}